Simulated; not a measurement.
{"formula": "Li2CaThS4", "space_group": "P2/m", "property": "electric field gradients and quadrupole couplings", "method": {"name": "r²SCAN", "program": "dft", "known_error": "In our tests on 74 crystals, 83 quadrupole couplings of various elements lay typically 10% from the measured ones, and within 25% four times in five, though small ones can be far off."}, "notes": ["The gradients are for atoms at rest. Vzz is the tensor's principal value of largest size. A coupling is the size of eQVzz/h, for the isotope's tabulated quadrupole moment Q (Stone, IAEA, INDC(NDS)-0833, 2021). A site's number counts its element's sites in the structure's order.", "Spin–orbit coupling is left out, which can move the gradients at and beside Th. In our tests it moved some heavy elements' by next to nothing, and Bi's in Bi₂Se₃ by over half.", "We haven't compared a gradient at Th with measurement, so the known error doesn't cover it.", "The remaining notes are on the crystal's structure and ground state.", "The gap in r²SCAN is typically 20 to 30% too narrow, by our tests."], "caution": "Some of these results are doubtful; see the notes after them.", "structure": {"cell": {"a": 6.562, "b": 4.075, "c": 6.904, "beta": 109.43}, "sites": [["Li", "1a", 0, 0, 0], ["Li", "1f", 0, 0.5, 0.5], ["Ca", "1e", 0.5, 0.5, 0], ["Th", "1g", 0.5, 0, 0.5], ["S", "2m", 0.2488, 0, 0.7477], ["S", "2n", 0.2454, 0.5, 0.2574]], "relaxed_in": "r²SCAN", "starting_structure": "a calculated one from the Alexandria database"}, "values": {"sites": {"Li1": {"Vzz_1e21_V_per_m2": -0.071, "asymmetry": 0.51, "Vzz_axis": "towards a neighbouring S", "isotope": "7Li", "quadrupole_coupling_size_MHz": 0.069, "highest_NQR_line_MHz": 0.036}, "Li2": {"Vzz_1e21_V_per_m2": 0.026, "asymmetry": 0.04, "Vzz_axis": "at 59° to its shortest bond (to S)", "isotope": "7Li", "quadrupole_coupling_size_MHz": 0.025, "highest_NQR_line_MHz": 0.012}, "Ca": {"Vzz_1e21_V_per_m2": 0.8, "asymmetry": 0.25, "isotope": "43Ca", "quadrupole_coupling_size_MHz": 0.788, "highest_NQR_line_MHz": 0.168}, "Th": {"Vzz_1e21_V_per_m2": -14.9, "asymmetry": 0.99, "isotope": "229Th", "quadrupole_coupling_size_MHz": 1119, "highest_NQR_line_MHz": 296}, "S1": {"Vzz_1e21_V_per_m2": -1.2, "asymmetry": 0.56, "isotope": "33S", "quadrupole_coupling_size_MHz": 2.02, "highest_NQR_line_MHz": 1.06}, "S2": {"Vzz_1e21_V_per_m2": -0.59, "asymmetry": 0.64, "isotope": "33S", "quadrupole_coupling_size_MHz": 0.982, "highest_NQR_line_MHz": 0.523}}}, "ground_state": {"method": "r²SCAN", "program": "dft", "energy_above_hull_meV_per_atom": 44, "magnetic_order": "none"}, "notes_on_the_results": {"notes": ["Where the asymmetry is near 1, Vzz's sign and axis say little."]}, "run_times": {"this_property": ["r²SCAN single point with electric field gradients (8 atoms, 224 k-points): 15 s on 4 vCPUs (Intel Xeon)."]}}